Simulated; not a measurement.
{"formula": "NaTiF4", "space_group": "Pbcn", "property": "electronic permittivity and Born charges", "method": {"name": "HSE06 perturbation theory, with the ions held, on the structure from r²SCAN+U (U = 1.4 eV on Ti), in its magnetic order", "program": "dft", "known_error": "In our tests of HSE06 on 15 magnetic insulators, beside four in which it gave no value or didn't finish, the electronic permittivity was typically 6% from the measured one, and no crystal's mean error was much over 10%, except in two compounds of Eu, whose values were 20 and 51% too high."}, "notes": ["The indices and the reflectance, at normal incidence, hold well below the gap and above the vibrations, and the polarisability is by Clausius and Mossotti's relation. A single permittivity is a mean over directions, and the single index and the reflectance follow from the mean electronic permittivity. The principal indices are listed lowest first, and the birefringence is their spread.", "Tensors have x along a and y in the plane of a and b, and a Born tensor is that of the atom at its site's listed position, with a row for each direction of the field. An element's sites are numbered in the structure's order.", "The structure's stability wasn't tested in HSE06.", "The remaining notes are on the crystal's structure and ground state.", "In our tests on five chlorides and bromides, the gap in r²SCAN with a U was up to 1.5 eV too narrow. We have tested no fluoride, whose gap may be several eV too narrow.", "r²SCAN+U can choose the wrong magnetic order, or give one to a crystal that really has none.", "A U can give moments to a compound with one d electron that really has none, as it does the metal SrVO₃, and VO₂, whose ions really pair."], "values": {"electronic_permittivity": 2.08, "refractive_index": 1.44, "principal_refractive_indices": [1.437, 1.445, 1.448], "birefringence": 0.011, "reflectance_below_the_gap": 0.033, "electronic_polarisability_Å3_per_formula_unit": 5.02, "electronic_permittivity_tensor": [[2.09, 0, 0], [0, 2.1, 0], [0, 0, 2.06]], "born_charges_e": [{"site": "Na", "mean": 1.12, "tensor": [[1.05, -0.1, 0.02], [0, 1.02, 0.02], [0.12, 0.05, 1.28]]}, {"site": "Ti", "mean": 3.34, "tensor": [[3.39, 0, -0.12], [0, 3.41, 0], [-0.41, 0, 3.24]]}, {"site": "F1", "mean": -1.09, "tensor": [[-0.98, -0.02, 0.42], [-0.03, -0.79, -0.04], [0.41, -0.08, -1.49]]}, {"site": "F2", "mean": -1.14, "tensor": [[-1.24, 0.71, 0.04], [0.7, -1.42, -0.02], [0.04, 0, -0.77]]}]}, "structure": {"cell": {"a": 4.961, "b": 5.801, "c": 11.009}, "sites": [["Na", "4a", 0, 0, 0], ["Ti", "4c", 0, 0.3334, 0.25], ["F", "8d", 0.1794, 0.3097, 0.0991], ["F", "8d", 0.2447, 0.0757, 0.3159]], "relaxed_in": "r²SCAN+U (U = 1.4 eV on Ti)", "starting_structure": "a measured one from the Crystallography Open Database"}, "ground_state": {"method": "r²SCAN+U", "program": "dft", "energy_above_hull_meV_per_atom": 0, "magnetic_order": "antiferromagnetic"}, "run_times": {"this_property": ["HSE06 single point (24 atoms, 18 k-points, spin-polarised): 4.9 min on 16 vCPUs (AMD EPYC).", "HSE06 DFPT permittivity and Born charges with their ground state (24 atoms, 18 k-points, further k-points of its own for the field's response, spin-polarised): 3.5 min on 32 vCPUs (AMD EPYC).", "Together these used 3.2 vCPU-hours."]}}